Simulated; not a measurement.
{"formula": "MnSe2", "space_group": "P-3m1", "property": "magnetic ground state among collinear orders", "method": {"name": "r²SCAN+rVV10", "program": "dft", "known_error": "On metals of V to Ni other than oxides and halides in our tests, it told rightly whether a magnet has a net moment or is an antiferromagnet in 82 of 96, made strong magnets' net moments 14% too large on average, and gave moments to 13 of 22 that have no magnetic order. Its competing phases and elements may have used any of our builds. Put on one zero, their energies agreed within 0.13 meV per atom in nine of ten, but about one magnetic run in fifty ended in another state."}, "notes": ["The moments are spins alone, and a site's is that within a sphere whose radius is about 0.4 of its atom's shortest bond.", "The polarisation is averaged over about 0.1 eV.", "Moments that are too large can reverse the polarisation's sign, as they do in iron.", "In our tests, without rVV10, r²SCAN made most magnetic metals' net moments too large, a few by over half. A weak moment can be several times too large, and even a large one may not be real.", "Without a U, r²SCAN+rVV10 can turn an insulating sulfide or selenide with moments into a metal, as r²SCAN did GaV₄S₈ in our tests, though most such metals had no gap in HSE06 either.", "r²SCAN's large moments on Mn made several metals' volumes over 5% too large in our tests."], "caution": "Some of these results are doubtful; see the notes after them.", "values": {"magnetic_order": "ferromagnetic", "kind_of_order_is_decided_in_this_method": true, "net_moment_μB_per_formula_unit": 3.03, "magnetisation_T": 0.57, "site_moments_μB": {"Mn": 3.33, "Se": -0.17}, "spin_polarisation_at_fermi_level_percent": 82, "list_of_orders": [{"order": "parallel spins", "energy_meV_per_magnetic_atom": 0}, {"order": "spins opposed in none of the Mn–Mn pairs at 3.57 Å, half at 5.66 Å and none at 6.19 Å", "energy_meV_per_magnetic_atom": 14.8}, {"order": "spins opposed in none of the Mn–Mn pairs at 3.57 Å, all at 5.66 Å and none at 6.19 Å", "energy_meV_per_magnetic_atom": 25}, {"order": "spins opposed in 2/3 of the Mn–Mn pairs at 3.57 Å, none at 5.66 Å and 1/3 at 6.19 Å", "energy_meV_per_magnetic_atom": 68}]}, "measured": ["Measured on MnSe2 (pyrite, Pa-3): ordered moment 5 μB (for Mn).", "Measured on MnSe2 (P-3m1): saturation moment per atom 1.3 μB (monolayer, film, approximate, MBE-grown on GaSe-seeded GaAs)."], "structure": {"cell": {"a": 3.577, "c": 5.638}, "sites": [["Mn", "1a", 0, 0, 0], ["Se", "2d", "1/3", "2/3", 0.2456]], "relaxed_in": "r²SCAN+rVV10", "starting_structure": "a calculated one from the Open Quantum Materials Database"}, "ground_state": {"method": "r²SCAN+rVV10", "program": "dft", "energy_above_hull_meV_per_atom": 0}, "notes_on_the_results": {"notes": ["By their coarse meshes of k-points, the list's energies can be several meV off.", "This is the lowest state found from seven collinear starts. The list's distances and energies, per Mn, are from rougher runs with fewer k-points, on the structure relaxed from parallel spins. With the two compared states relaxed and with the full k-points, the best other state of short period (spins opposed in none of the pairs at 3.57 Å, all at 5.66 Å and none at 6.19 Å) lies 19.6 meV per Mn higher. An order that turns over less often, as with two layers up and two down, or unevenly, as with one spin in four, lies closer to parallel spins, at +14.1 meV per Mn with the full k-points, but isn't counted as the best other state. The list leaves out further states, from +69 up."]}}